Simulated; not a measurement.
{"formula": "Tl2MgMnF6", "space_group": "Fm-3m", "property": "magnetocrystalline anisotropy and orbital moments", "method": {"name": "r²SCAN with spin–orbit coupling, by second variation with a local stand-in for r²SCAN's exchange–correlation kernel in the spins' response", "program": "dft", "known_error": "On insulators with first-row d³ or high-spin d⁵ ions in our tests, it missed the measured anisotropy by up to 0.35 meV per magnetic atom."}, "notes": ["These values belong to the calculated collinear order, which may well not be the real one, and another order would have others.", "The finest k-mesh has 256 points, with 160 empty bands and a smearing of 0.05 eV.", "The anisotropy is for 0 K, and includes the dipolar energy.", "The remaining notes are on the crystal's structure and ground state.", "In our tests on five chlorides and bromides, the gap in r²SCAN with a U was up to 1.5 eV too narrow. We have tested no fluoride, whose gap may be several eV too narrow.", "With spin–orbit coupling a gap in r²SCAN+U is usually too narrow, so it needn't be nearer the real one than the gap without.", "r²SCAN+U can choose the wrong magnetic order, or give one to a crystal that really has none."], "caution": "Some of these results are doubtful; see the notes after them.", "structure": {"cell": {"a": 8.316}, "sites": [["Tl", "8c", 0.25, 0.25, 0.25], ["Mg", "4a", 0, 0, 0], ["Mn", "4b", 0.5, 0.5, 0.5], ["F", "24e", 0.2423, 0, 0]], "relaxed_in": "r²SCAN+U (U = 1.7 eV on Mn)", "starting_structure": "a calculated one from the Alexandria database"}, "values": {"anisotropy_constant_MJ_per_m3": -0.035, "anisotropy_energy_meV_per_magnetic_atom": -0.031, "easy_plane_at_right_angles_to": "c", "direction_is_clear_of_the_known_error": false}, "ground_state": {"method": "r²SCAN+U", "program": "dft", "energy_above_hull_meV_per_atom": 0, "magnetic_order": "antiferromagnetic", "kind_of_order_is_decided_in_this_method": false}, "notes_on_the_results": {"notes": ["In the calculated order, spins are opposed in 2/3 of the Mn–Mn pairs at 5.88 Å and in none at 8.32 Å. The real crystal's pattern can be another.", "Spin–orbit coupling is added to the collinear state by second variation. In r²SCAN the spin moments within atomic spheres are Mn ±4.28, F ±0.03 μB. This calculation leaves out the U, so its moments and gap differ from the ground state's. Without spin–orbit coupling, and on a rough k-mesh, the gap is about 3.1 eV.", "The spins come out lying in the plane at right angles to c. Along c they cost 0.0314 meV per magnetic atom more, so K = −0.0350 MJ/m³. K is less than semilocal functionals usually miss by in an insulator, so which direction is easier isn't settled. The order has less symmetry than the crystal, and this is for the domain whose spins are reversed by the shortest step along [011] and kept by that along [110].", "In meV per magnetic atom, the energy along a less that along c is made of −0.0006 from spin–orbit coupling in second variation and −0.0308 from the dipolar fields of every atom's moment, an anion's too (without a sample's shape). Half the change in each element's spin–orbit energy is Tl −0.0003, Mg +0.0000, Mn −0.0003, F +0.0000. That splits what two elements cause together equally between them, and would add up to the first part if second order were exact.", "Orbital moments within atomic spheres are all under 0.002 μB.", "The remaining notes are on the crystal's structure and ground state.", "The magnetic order is undecided, since the lowest states are too close to rank with confidence.", "The gap depends on the order: in r²SCAN+U and on the same k-points, another state, with a net moment of 5.0 μB per formula unit, has a gap that is 0.07 eV wider."]}, "run_times": {"this_property": ["r²SCAN single point with force-theorem magnetic anisotropy (20 atoms, 32 k-points, spin-polarised): 94 s on 4 vCPUs (Intel Xeon).", "r²SCAN single point with force-theorem magnetic anisotropy (20 atoms, 32 k-points, 256-point k-mesh for the non-self-consistent bands, spin-polarised): 52 s on 16 vCPUs (Intel Xeon).", "pymatgen, Ewald sums of magnetic dipoles: 2 s on 4 vCPUs (Intel Xeon).", "Together these used 20 vCPU-minutes."]}}